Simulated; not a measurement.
{"formula": "NaTl2TaS4", "space_group": "Pmn2_1", "property": "one free layer's structure and bands, and the energy to peel it off the crystal", "method": {"name": "r²SCAN+rVV10, with HSE06 for the gap that is marked so", "program": "dft", "known_error": "In our tests its exfoliation energies lay within the wide scatter of measurements for three crystals and 35% under the one measurement for a fourth, the gaps of 11 monolayers were on average a fifth narrower than tunnelling spectra give on a substrate (which itself narrows them), and the ionisation energies of three dichalcogenides were within 0.15 eV of the usual values on a substrate, so that with the narrow gaps their affinities came out 0.4 to 0.6 eV too large, while wide-gap BN's ionisation energy was 1.5 eV too small. Those tests were all without HSE06."}, "notes": ["X lies along the layer's a, and Y along its b.", "The layer's other figures leave out spin–orbit coupling.", "The layer was relaxed with about 14 Å of vacuum between its images, keeping its symmetry, and wasn't tested for distortions or unstable vibrations. Its cell is converged to about 0.3% by its stress, with any steps made between relaxations in fixed cells.", "The space group and the ground state are the bulk crystal's, as are the sizes of the errors in the later notes, though their warnings about the method hold for the layer too.", "The remaining notes are on the crystal's structure and ground state.", "The gap in r²SCAN+rVV10 is typically 20 to 30% too narrow, by our tests.", "With spin–orbit coupling a gap in r²SCAN+rVV10 is usually too narrow, so it needn't be nearer the real one than the gap without."], "caution": "Some of these results are doubtful; see the notes after them.", "values": {"exfoliation_energy_meV_per_Å2": 17.5, "exfoliation_energy_meV_per_atom": 55, "exfoliation_energy_from_a_better_stacking_meV_per_Å2": 22.6, "layer_band_gap_eV": 2.91, "layer_gap_is_direct": null, "layer_least_direct_gap_eV": 2.92, "layer_least_direct_gap_at": "Γ", "layer_band_gap_hse06_eV": 3.45, "layer_band_gap_with_spin_orbit_eV": 2.78, "layer_ionisation_energy_eV": 5.41, "layer_electron_affinity_eV": 2.5, "layer_magnetic_order": "none", "layer_thickness_between_outermost_nuclei_Å": 6.4, "layer_strain_when_freed_percent": {"least": -0.4, "greatest": 1.1}, "layer_spacing_in_the_crystal_Å": 9.31, "shortest_contact_between_layers_Å": 3.35}, "structure": {"free_layer": {"layer_group_in_its_standard_setting": "pm2_1n", "cell": {"a": 6.079, "b": 8.347, "gamma": 90.0}, "columns": ["element", "x", "y", "height_Å"], "atoms": [["Na", 0.0097, 0.0, -1.077], ["Na", 0.5097, 0.5, 1.077], ["Tl", 0.4812, 0.2187, -3.201], ["Tl", 0.4812, 0.7813, -3.201], ["Tl", 0.9812, 0.2813, 3.201], ["Tl", 0.9812, 0.7187, 3.201], ["Ta", 0.0875, 0.5, -1.475], ["Ta", 0.5875, 0.0, 1.475], ["S", 0.9905, 0.2757, -2.613], ["S", 0.9905, 0.7243, -2.613], ["S", 0.4638, 0.5, -1.617], ["S", 0.4919, 0.0, -0.744], ["S", 0.9919, 0.5, 0.744], ["S", 0.9638, 0.0, 1.617], ["S", 0.4905, 0.2243, 2.613], ["S", 0.4905, 0.7757, 2.613]], "relaxed_in": "r²SCAN+rVV10"}, "bulk_crystal": {"cell": {"a": 8.259, "b": 9.307, "c": 6.101}, "sites": [["Na", "2a", 0, 0.1059, 0], ["Tl", "4b", 0.2085, 0.3509, 0.4754], ["Ta", "2a", 0, 0.8298, 0.5787], ["S", "2a", 0, 0.0656, 0.4833], ["S", "2a", 0, 0.8144, 0.9523], ["S", "4b", 0.2308, 0.7102, 0.4822]], "relaxed_in": "r²SCAN+rVV10", "starting_structure": "a calculated one from the Alexandria database"}}, "ground_state": {"method": "r²SCAN+rVV10", "program": "dft", "energy_above_hull_meV_per_atom": 57, "magnetic_order": "none"}, "notes_on_the_results": {"notes": ["By an estimate from runs of rigid layers, the crystal would gain 5.1 meV/Å² by sliding its layers to another stacking.", "The layer's gap comes out indirect, with its valence top at Γ and its conduction bottom at Y, but by under 0.1 eV, too little for the method to settle.", "In HSE06, by the DFT code, at the same positions and without spin–orbit coupling, the layer's gap is 3.45 eV, direct or nearly so. The crystal's gap in HSE06 is 2.93 eV.", "In the DFT code's r²SCAN+rVV10, the layer's gap is 2.78 eV with spin–orbit coupling and 2.91 eV without.", "The shortest contact between the crystal's layers is Tl–S, which may be partly a chemical bond, unlike those in the van der Waals crystals of our tests."]}, "run_times": {"this_property": ["r²SCAN+rVV10 single point, 17 runs (16 atoms): from 14 s to 46 s (both of those: 36 k-points) on 4 vCPUs (Intel Xeon), summing to 7.8 min.", "r²SCAN+rVV10 single point, 17 runs (16 atoms, 36 k-points): 8 to 32 s each on 16 vCPUs (Intel Xeon), summing to 3.9 min.", "r²SCAN+rVV10 relaxation in a fixed cell, 4 runs (16 atoms, 12 k-points, cell with vacuum): from 16 s (5 steps) to 24 s (7 steps) on 16 vCPUs (Intel Xeon), summing to 79 s.", "r²SCAN+rVV10 single point with band energies, 4 runs (16 atoms, 12 k-points, cell with vacuum): from 24 s (bands at 23 k-points) to 45 s (bands at 36 k-points) on 16 vCPUs (Intel Xeon), summing to 2.0 min.", "HSE06 single point with band energies (16 atoms, 9 k-points, bands at 4 k-points, cell with vacuum): 34 s on 32 vCPUs (Intel Xeon).", "HSE06 single point with band energies (16 atoms, 24 k-points, bands at 5 k-points): 72 s on 16 vCPUs (Intel Xeon).", "r²SCAN+rVV10+SOC single point with band energies, 2 runs (16 atoms, 8 k-points, cell with vacuum): 41 s (with a search for the band edges over many further k-points) and 85 s (bands at 13 k-points) on 16 vCPUs (Intel Xeon).", "Together these used 3.6 vCPU-hours."]}}